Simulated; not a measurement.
{"formula": "PaPt5", "space_group": "F-43m", "property": "orbital make-up of the electronic states", "method": {"name": "r²SCAN, with Löwdin's projections of the states", "program": "our DFT code", "known_error": "In our tests on 61 crystals, our DFT code and VASP agreed within 0.05 eV on a centre and 1 point on a share nine times in ten, but another choice of orbitals often changes a share by 10 to 60% of itself, and typically moves a centre by 0.1 eV, or by 0.3 for an early metal's d and 0.7 for a metal's p."}, "notes": ["Our DFT code projects the states on free atoms' orbitals, made orthogonal by Löwdin's method, and our own script averages over energy, so counts and shares are approximate.", "A shell's centre is the mean energy of the middle 80% of its filled states, over all its element's atoms, and its marks are the means around their 10% and 90% points. Its count includes its share of the bonds, so a formally empty shell has one too.", "Energies are from the Fermi level, and states are counted down to −12 eV, or −17 for Pa 6d. A shell may have gaps between its marks, so its centre is a mean and needn't be a level. Weight in a distant band can pull a mark far out, and the centre too.", "In reality the 5f states of Pa are much changed by spin–orbit coupling and by correlation, which are left out, so their figures are only a rough guide.", "Densities of states are of both spins, and are converged to about 5%, except beside narrow peaks and in dips. Those at the Fermi level are averaged over about 0.1 eV, so beside a steep edge they take in its tail.", "The rest of the states lies in shells that aren't named, such as most elements' outer s, or in no orbital, as between the atoms. Most metals' empty p shells aren't projected on, so their neighbours' counts and shares take in part of that weight.", "The d shell of Pa is wide enough to take in part of the neighbours' states, so its weight in the filled states and at the Fermi level can be too high.", "These states are calculated without spin–orbit coupling, which would split Pt 5d.", "The remaining notes are on the crystal's structure and ground state.", "Few compounds of Pa have been made, so a missing competing phase is likelier than usual.", "DFT can miss strong correlation in the 5f bands of protactinium, so the real states at the Fermi level may be quite different."], "values": {"filled_shells": {"Pa 6d": {"electrons_per_atom": 3.2, "centre_eV": -3.45, "lower_mark_eV": -6.4, "upper_mark_eV": -0.7}, "Pa 5f": {"electrons_per_atom": 1.6, "centre_eV": -1.66, "lower_mark_eV": -4.6, "upper_mark_eV": -0.2}, "Pt 5d": {"electrons_per_atom": 8.8, "centre_eV": -3.28, "lower_mark_eV": -5.9, "upper_mark_eV": -1.0}}, "states_at_the_fermi_level_per_eV_per_atom": 0.38, "mean_states_per_eV_per_atom_in_ranges_from_the_fermi_level": {"−1.5 to 0 eV": 1.28, "−0.3 to 0 eV": 0.52, "0 to 0.3 eV": 0.28, "0 to 1.5 eV": 1.59}, "shares_at_the_fermi_level_percent": {"Pt 5d": 57, "Pa 5f": 25, "Pa 6d": 7, "the rest": 12}, "states_at_the_fermi_level_per_eV_per_atom_of_its_element": {"Pa 6d": 0.15, "Pa 5f": 0.56, "Pt 5d": 0.26}}, "structure": {"cell": {"a": 7.469}, "sites": [["Pa", "4a", 0, 0, 0], ["Pt", "4c", 0.25, 0.25, 0.25], ["Pt", "16e", 0.6245, 0.6245, 0.6245]], "relaxed_in": "r²SCAN", "starting_structure": "a calculated one from the Materials Project"}, "ground_state": {"method": "r²SCAN", "program": "our DFT code", "energy_above_hull_meV_per_atom": 0, "magnetic_order": "none"}, "notes_on_the_results": {"notes": ["Within 1.5 eV of the Fermi level the density of states, per eV and atom and averaged over about 0.1 eV, is highest (5.56) at +1.35 eV. It stays above half of that from +1.12 to +1.48 eV. Within 1.5 eV of the Fermi level it is lowest (0.20) at +0.35 eV."]}, "run_times": {"this_property": ["Our DFT code, r²SCAN single point with density of states (6 atoms, 8×8×8 k-mesh, 15×15×15 k-mesh for the density of states): 29 s on 4 vCPUs (AMD EPYC)."]}}